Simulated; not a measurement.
{"formula": "Ca2Pd2Sb", "space_group": "C2/c", "property": "surface energy and work function", "of": {"face": "(0 0 1)", "terminations": ["Sb, with Ca at 0.79 Å beneath it as cut", "Ca, with Pd at 1.15 Å beneath it as cut"]}, "method": {"name": "r²SCAN on a slab", "program": "dft", "known_error": "In our r²SCAN tests, work functions were 0.2 eV too low on average and up to 0.7 (37 faces of 16 crystals), and five elements' mean surface energies within 21% of measurement; compounds' are untested."}, "notes": ["The surface stress is rough: in our test on one face of a metal, it went from 0.8 to 1.9 N/m with the mesh and the thickness.", "The cut breaks 14.2 Ca–Pd (3.13 to 3.21 Å), 14.2 Ca–Sb (3.26 to 3.52 Å), 10.7 Ca–Ca (3.61 to 3.73 Å) and 7.1 Pd–Sb (2.71 to 2.76 Å) bonds per nm², for the two new faces together.", "The slab's two sides differ, so its energy and stress are their means, and any pair of numbers is in the order of the terminations.", "The slab is bare and stoichiometric. A learned potential (PET-OMat) chose its cut and starting positions, from which r²SCAN relaxed it, with its middle held. A reconstruction may have been missed, and no other thickness was tried.", "The values leave out spin–orbit coupling."], "values": {"mean_surface_energy_J_per_m2": 1.0, "work_function_eV": [4.1, 2.59], "mean_tensile_surface_stress_averaged_over_directions_N_per_m": 1.1, "outer_atoms_move_out_from_slab_middle_A": [{"Sb": -0.1}, {"Ca": -0.21}]}, "structure": {"cell": {"a": 9.951, "b": 5.66, "c": 8.228, "beta": 103.85}, "sites": [["Ca", "8f", 0.1506, 0.1478, 0.1516], ["Pd", "8f", 0.1309, 0.3744, 0.4918], ["Sb", "4e", 0, 0.6754, 0.25]], "relaxed_in": "r²SCAN", "starting_structure": "a calculated one, made by putting other elements into a structure from the Materials Project or the Crystallography Open Database and relaxing it with the learned potential PET-OMat", "slab": {"atoms": 20, "thickness_A": 16.0, "surface_cell": {"a": 5.66, "b": 5.72, "gamma": 119.6}}}, "ground_state": {"method": "r²SCAN", "program": "dft", "energy_above_hull_meV_per_atom": 34, "magnetic_order": "none"}, "notes_on_the_results": {"notes": ["Another cut of this face gives 0.98 J/m², as the mean of its two sides.", "Another cut of this face gives 0.98 J/m²."]}, "run_times": {"this_property": ["The learned potential PET-OMat, first guess at the structure, which DFT may not use (10 atoms): 8 s on 4 vCPUs (Intel Xeon).", "The learned potential PET-OMat, screening and relaxations of candidate slabs, 3 runs (at most 112 atoms): from 52 s (1 face) to 3.5 min (15 faces) on 16 vCPUs (AMD EPYC), summing to 5.5 min.", "r²SCAN relaxation in a fixed cell, 6 runs (cell with vacuum): from 41 s (30 atoms, 35 k-points, 5 steps) to 3.6 min (40 atoms, 28 k-points, 5 steps) on 16 vCPUs, summing to 11 min.", "r²SCAN single point, 3 runs: from 3.7 min (10 atoms, 980 k-points) to 4.9 min (30 atoms, 70 k-points, cell with vacuum) on 4 vCPUs (Intel Xeon), summing to 12 min.", "r²SCAN single point, 8 runs: from 28 s (10 atoms, 960 k-points) to 3.8 min (20 atoms, 540 k-points) on 16 vCPUs, summing to 17 min.", "Together these used 9.9 vCPU-hours.", "These runs were for 6 cuts of its faces together."]}}